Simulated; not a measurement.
{"formula": "Cu2In2Te3S", "space_group": "C2", "property": "vacancy", "of": {"defect": "In vacancy", "ends_as": "Cu on In's site, 4.3 Å from a vacancy of Cu", "charge": 0}, "method": {"name": "r²SCAN+rVV10 supercell, relaxed in a fixed cell", "program": "dft", "known_error": "In 25 pure metals the vacancy's energy was 0.3 eV from the measured one on average and up to 1.1 eV off, and five vacancies other than O's in compounds with a gap were 0.2 to 1.1 eV too low; no alloy or metallic compound was checked, and of magnetic compounds only two oxides, whose O vacancies were 0.3 and 0.9 eV too high."}, "notes": ["It is in a supercell of 64 atoms that repeats every 12.1 Å.", "In the compound the chemical potential of In is at most its element's, and wherever it is lower, the vacancy costs less by as much.", "This functional tends to spread holes that may really be localised, with a distortion and a deep level, and no starting structure was made to localise a single one.", "Only the neutral defect was calculated, though in a crystal with a gap a charged one may cost less.", "The values leave out spin–orbit coupling.", "The remaining notes are on the crystal's structure and ground state.", "r²SCAN+rVV10 puts Cu's and Ag's filled d levels too high, so such a compound's gap is typically 0.6 to 1.1 eV too narrow, and can close.", "With spin–orbit coupling a gap in r²SCAN+rVV10 is usually too narrow, so it needn't be nearer the real one than the gap without."], "values": {"formation_energy_with_its_atom_put_in_its_element_eV": 1.52, "the_same_with_no_atom_moved_eV": 2.78, "element_as": "fcc In (space group Fm-3m)", "change_of_net_moment_muB": null}, "structure": {"cell": {"a": 13.473, "b": 6.014, "c": 6.04, "beta": 116.6}, "sites": [["Cu", "4c", 0.1131, 0, 0.8351], ["In", "4c", 0.1203, 0.4564, 0.3844], ["Te", "2a", 0, 0.759, 0], ["Te", "4c", 0.2492, 0.7257, 0.7884], ["S", "2b", 0, 0.2036, 0.5]], "relaxed_in": "r²SCAN+rVV10", "starting_structure": "a calculated one from the Open Quantum Materials Database"}, "ground_state": {"method": "r²SCAN+rVV10", "program": "dft", "energy_above_hull_meV_per_atom": 20, "magnetic_order": "none"}, "notes_on_the_results": {"notes": ["Relaxing moves the nearest atoms: 1 S by 0.15 Å inwards; 3 Te by 0.24 Å inwards on average. One Cu atom moves into the empty site and leaves its own, so the defect is an antisite, 4.3 Å from a vacancy of Cu. The distances that shorten by 0.4 Å or more, to under 3.6 Å, are 1 Cu–Te from 6.68 to 2.59 Å, 1 Cu–Te from 4.93 to 2.61 Å and 1 Cu–S from 5.16 to 2.30 Å.", "It has no moment in this cell, where both spins share an odd number of electrons equally, though a lone vacancy would have at least one unpaired. A state with another net moment lies within 0.01 eV of this one, so its moment is unsure. The crystal's gap in r²SCAN+rVV10 is 0.43 eV, and the vacancy leaves 3.0 holes in the valence band or near it. Electrons or holes crowd the band of so small a cell, and an estimate of that, 0.30 eV, has been taken off the energy. Even so, the vacancy's energy can lie 0.5 eV from a lone one's.", "A learned potential (PET-OMat) gave DFT its first guess, and found no other low minimum by pushing the atoms around this vacancy. Eight further starting structures for DFT had a new bond between two of the vacancy's anions, or one anion moved into the empty site. Those gave no clearly lower form. The potential also relaxed nearby atoms of other elements into the empty site. Only its lowest result was a further starting structure for DFT, with one Cu moved in from 4.3 Å away, though the nearest Cu lies at 3.9 Å. That led to the lowest form. No run began with a new bond between the anions around the site that the Cu left, which might lower the form with the moved Cu. A form with the site still empty could persist behind a barrier, which wasn't calculated. Such a search can miss a still lower form. Also relaxed: the same site from its first guess, 0.59 eV higher (its largest move is Te's 0.39 Å)."]}, "run_times": {"this_property": ["The learned potential PET-OMat, relaxations of a supercell with a vacancy (63 atoms, 1 defect position): 43 s on 16 vCPUs (AMD EPYC).", "r²SCAN+rVV10 relaxation in a fixed cell, 10 runs (63 atoms, 8 k-points): from 2.5 min (6 steps) to 9.3 min (21 steps) on 16 vCPUs (Intel Xeon), summing to 41 min.", "r²SCAN+rVV10 single point, 22 runs (63 atoms): from 58 s (8 k-points) to 3.9 min (8 k-points, spin-polarised) on 16 vCPUs, summing to 56 min.", "r²SCAN+rVV10 single point, 2 runs (8 atoms): 22 s (64 k-points) and 55 s (216 k-points) on 4 vCPUs (Intel Xeon).", "r²SCAN+rVV10 single point, 5 runs (63 atoms): from 89 s (8 k-points, spin-polarised) to 4.8 min (3×3×3 k-mesh) on 16 vCPUs (Intel Xeon), summing to 14 min.", "r²SCAN+rVV10 relaxation in a fixed cell, 2 runs (8 k-points): 2.1 min (64 atoms, 5 steps) and 4.5 min (63 atoms, 4 steps) on 16 vCPUs (Intel Xeon).", "Together these used 31 vCPU-hours.", "Its runs, timed or not, include those on the perfect crystal, but not any shared ones behind its element's energy.", "Besides those, the learned potential PET-OMat, relaxations with an atom of another element moved into the empty site: 7 min on 16 vCPUs (AMD EPYC), for 64 vacancies at once."]}}